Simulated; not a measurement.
{"formula": "Re3Tc", "space_group": "P6_3/mmc", "property": "orbital make-up of the electronic states", "method": {"name": "r²SCAN, with Löwdin's projections of the states", "program": "our DFT code", "known_error": "In our tests on 61 crystals, our DFT code and VASP agreed within 0.05 eV on a centre and 1 point on a share nine times in ten, but another choice of orbitals often changes a share by 10 to 60% of itself, and typically moves a centre by 0.1 eV, or by 0.3 for an early metal's d and 0.7 for a metal's p."}, "notes": ["Our DFT code projects the states on free atoms' orbitals, made orthogonal by Löwdin's method, and our own script averages over energy, so counts and shares are approximate.", "A shell's centre is the mean energy of the middle 80% of its filled states, over all its element's atoms, and its marks are the means around their 10% and 90% points. Its count includes its share of the bonds, so a formally empty shell has one too.", "Energies are from the Fermi level, and states are counted down to −12 eV. A shell may have gaps between its marks, so its centre is a mean and needn't be a level. Weight in a distant band can pull a mark far out, and the centre too.", "Densities of states are of both spins, and are converged to about 5%, except beside narrow peaks and in dips. Those at the Fermi level are averaged over about 0.1 eV, so beside a steep edge they take in its tail.", "The rest of the states lies in shells that aren't named, such as most elements' outer s, or in no orbital, as between the atoms. Most metals' empty p shells aren't projected on, so their neighbours' counts and shares take in part of that weight.", "These states are calculated without spin–orbit coupling, which would split Re 5d."], "structure": {"cell": {"a": 5.505, "c": 4.445}, "sites": [["Re", "6h", 0.8337, 0.6674, 0.25], ["Tc", "2c", "1/3", "2/3", 0.25]], "relaxed_in": "r²SCAN", "starting_structure": "a calculated one from the Materials Project"}, "values": {"filled_shells": {"Re 5d": {"electrons_per_atom": 5.9, "centre_eV": -2.96, "lower_mark_eV": -5.6, "upper_mark_eV": -0.6}, "Tc 4d": {"electrons_per_atom": 6.1, "centre_eV": -2.74, "lower_mark_eV": -5.6, "upper_mark_eV": -0.6}}, "states_at_the_fermi_level_per_eV_per_atom": 0.78, "mean_states_per_eV_per_atom_in_ranges_from_the_fermi_level": {"−1.5 to 0 eV": 1.22, "−0.3 to 0 eV": 0.9, "0 to 0.3 eV": 0.78, "0 to 1.5 eV": 0.65}, "shares_at_the_fermi_level_percent": {"Re 5d": 63, "Tc 4d": 25, "the rest": 12}, "states_at_the_fermi_level_per_eV_per_atom_of_its_element": {"Re 5d": 0.66, "Tc 4d": 0.78}}, "ground_state": {"method": "r²SCAN", "program": "our DFT code", "energy_above_hull_meV_per_atom": 5, "magnetic_order": "none"}, "notes_on_the_results": {"notes": ["Within 1.5 eV of the Fermi level the density of states, per eV and atom and averaged over about 0.1 eV, is highest (1.51) at −0.75 eV. It stays above half of that from −2.53 to +0.33 eV, which reaches beyond those 1.5 eV. Within 1.5 eV of the Fermi level it is lowest (0.49) at +1.35 eV."]}, "run_times": {"this_property": ["Our DFT code, r²SCAN single point with density of states (8 atoms, 8×8×8 k-mesh, 2,940-point k-mesh for the density of states): 46 s on 4 vCPUs (Intel Xeon)."]}}